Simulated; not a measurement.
{"formula": "Sr7Hf(BO3)6", "space_group": "R-3", "property": "core-level binding energy in X-ray photoemission", "of": {"line": "Hf 4f7/2"}, "method": {"name": "HSE06 without the valence electrons' spin–orbit coupling, with a core electron taken out of one atom in a supercell of 64 atoms, and the valence electrons relaxed (ΔSCF)", "program": "dft", "known_error": "In our tests without moments, this calculation in HSE06 put 15 measured lines of elements past Ti too low by 0.4 to 2.8 eV, so only differences between one element's crystals should be set against measurements."}, "notes": ["The hole leaves the supercell charged. The DFT code adds 0.73 eV for its periodic images, with the electrons' permittivity of 3.0 that it gives in r²SCAN.", "Counted from the valence band's top, an energy tells as much of that top as of the atom's charge, and a spectrum that is counted from the Fermi level would lie higher.", "The energies are the calculation's own, with no measured line to set their scale. In the supercell, the DFT code's search for a lower state of the electrons was off. Satellites, vibrations and surfaces are left out.", "The remaining notes are on the crystal's structure and ground state.", "The gap in r²SCAN is typically 20 to 30% too narrow, by our tests."], "values": {"binding_energy_from_the_valence_band_top_eV": 14.21, "counted_from": "the valence band's top"}, "structure": {"cell": {"a": 12.497, "c": 9.413}, "sites": [["Sr", "3a", 0, 0, 0], ["Sr", "18f", 0.0406, 0.4628, 0.316], ["Hf", "3b", 0, 0, 0.5], ["B", "18f", 0.0553, 0.1988, 0.2429], ["O", "18f", 0.0067, 0.7428, 0.7992], ["O", "18f", 0.0399, 0.1561, 0.3844], ["O", "18f", 0.0475, 0.8669, 0.1581]], "relaxed_in": "r²SCAN", "starting_structure": "a calculated one from the Materials Cloud three-dimensional crystals database, as copied in the data set Massive Atomic Diversity"}, "ground_state": {"method": "r²SCAN", "program": "dft", "energy_above_hull_meV_per_atom": 0, "magnetic_order": "none"}, "notes_on_the_results": {"notes": ["The same calculation in plain r²SCAN gives 15.54 eV. Part of that difference is the core's own, and alike in all of the element's crystals."]}, "run_times": {"this_property": ["HSE06 single point (32 atoms, 18 k-points): 26 s on 16 vCPUs (AMD EPYC).", "r²SCAN DFPT permittivity and Born charges with their ground state (32 atoms, 3×3×3 k-mesh, further k-points of its own for the field's response): 23 s on 16 vCPUs (AMD EPYC).", "pydefect, image-charge correction: 2 s on 4 vCPUs (AMD EPYC).", "HSE06 ΔSCF core-level binding energy from a ground state and a spin-polarised core-hole run (64 atoms, 9 k-points): 14 min on 16 vCPUs (AMD EPYC).", "r²SCAN single point (32 atoms, 18 k-points): 14 s on 4 vCPUs (AMD EPYC).", "r²SCAN ΔSCF core-level binding energy from a ground state and a spin-polarised core-hole run (64 atoms, 9 k-points): 47 s on 16 vCPUs (AMD EPYC).", "Together these used 4.2 vCPU-hours."]}}